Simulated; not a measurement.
{"material": "Ni₃B on Si(001)", "family": "metallic compounds on silicon and germanium", "design": {"semiconductor": "Si", "face": "(001)", "contact": "Ni3B"}, "name": "Ni₃B on Si(001)", "semiconductor": "Si", "semiconductor_face": "(001)", "contact": "Ni3B", "contact_structure": "relaxed from COD 8102955", "contact_space_group": "Pnma", "spin": "none, so any magnetic order is left out", "terminating_element": null, "segregated_element": null, "method": "Periodic cells of alternating semiconductor and contact, each with two interfaces and its own orientation of the contact, which takes the strain. The learned potential PET-MAD chose each cell's endings and arrangement. Our DFT code then relaxed all but the semiconductor's middle in r²SCAN (PAW, 480 eV). A barrier joins r²SCAN's Fermi level to the bulk's HSE06 band edges through the electrostatic potential in that middle, with spin–orbit coupling in the valence edge. It and the interface energy are means of the cell's two interfaces. The interface energy is against the bulk semiconductor and the strained contact, whose strain energy is the learned potential's, at the chemical potentials given, which are in the middle of any range that is left free, and against the pure element for any added atoms. That with no reservoir has each cell at the potentials that favour it least, of those that the two crystals allow. A relaxation has settled once its forces are under 0.12 eV/Å and the next step promises under 0.03 eV, or once they are under 0.35 eV/Å and two steps have gained under 0.03 eV.", "check_against_measurements": {"summary": "This method failed its comparison with measurements on such contacts. Against published barriers of 12 compound contacts on Si and Ge, half of them sputtered nitrides and most with one reading, it was 0.30 eV off (root mean square). The difference between two contacts was 0.36 eV off, which is worse than the 0.26 eV of predicting none, and had the right sign in only 7 of 18 pairs that differ by 0.2 eV or more. Three of the nitrides, including the worst miss, had an amorphous layer at the interface, which the calculation lacks, but it fails without them too. SiGe and interface energies are unchecked. So these values are this method's, and aren't known to be a real contact's.", "properties": {}}, "notes": ["every interface is clean and at 0 K; the search lets the outer 3 to 4 Å of each crystal mix, which for a reactive metal can take up most or all of the contact, as that may be only 11 Å thick", "the search is short and can miss the lowest arrangement, and the barriers have no image lowering or band bending", "the k-mesh is shifted to leave out the zone's centre, so states at a band's very edge aren't sampled; a negative barrier means that the Fermi level lies in the band, and its size is rough", "VASP supplied the band edges' small steps from the k-mesh to the true extrema, and the spin–orbit shift"], "caution": "Some of these results are doubtful; see the notes after them.", "electron_barrier_eV": 0.53, "hole_barrier_eV": 0.58, "hse06_band_gap_eV": 1.12, "interface_energy_J_per_m2": 0.08, "interface_energy_with_no_reservoir_J_per_m2": 0.25, "values_are": "means over the cells", "cells_without_a_result": 0, "barrier_standard_error_eV": 0.1, "barrier_standard_error_is": "from the 0.14 eV by which such a contact's cells usually scatter", "chemical_potentials_against_the_elements_eV": {"Si": 0.0, "Ni": -0.16, "B": -0.48}, "cells": [{"contact_face": "(110)", "contact_strains_percent": [3.2, -0.9], "area_angstrom2": 74.0, "formula": "B24Ni82Si90", "electron_barrier_eV": 0.55, "hole_barrier_eV": 0.56, "interface_energy_J_per_m2": 0.04, "depth_of_the_deepest_atom_whose_bonding_differs_from_the_bulks_angstrom": 4.0, "k_mesh": [4, 4, 1], "largest_force_eV_per_angstrom": 0.073, "relaxation_settled": true, "thickest_mixed_layer_angstrom": 2.8, "contact_atoms": 106, "contact_atoms_over_3.6_angstrom_from_the_semiconductors": 47, "structure_from_the_learned_potential": {"lattice_angstrom": [[3.846, 7.693, 0.0], [-7.693, 3.846, 0.0], [3.385, 2.43, 36.833]], "species": ["B", "Ni", "Ni", "B", "Ni", "Ni", "Ni", "Ni", "Ni", "Ni", "Ni", "Ni", "B", "B", "Ni", "Ni", "B", "Ni", "B", "Ni", "Si", "Ni", "Si", "Ni", "Ni", "Ni", "Si", "Ni", "Si", "Ni", "Ni", "Ni", "Ni", "Si", "Si", "Si", "Si", "Si", "Si", "Si", "Si", "Si", "Si", "Si", "Si", "Si", "Si", "Si", "Si", "Si", "Si", "Si", "Si", "Si", "Si", "Si", "Si", "Si", "Si", "Si", "Si", "Si", "Si", "Si", "Si", "Si", "Si", "Si", "Si", "Si", "Si", "Si", "Si", "Si", "Si", "Si", "Si", "Si", "Si", "Si", "Si", "Si", "Si", "Si", "Si", "Si", "Si", "Si", "Si", "Si", "Si", "Si", "Si", "Si", "Si", "Si", "Si", "Si", "Si", "Si", "Si", "Si", "Si", "Si", "Si", "Si", "Si", "Si", "Si", "Ni", "Si", "Si", "Si", "Si", "Si", "Ni", "Ni", "Ni", "Si", "Ni", "Ni", "Si", "Ni", "Ni", "Si", "Si", "Ni", "Si", "Ni", "B", "Ni", "B", "Ni", "Ni", "B", "B", "Ni", "Ni", "Ni", "Ni", "Ni", "Ni", "Ni", "Ni", "B", "Ni", "Ni", "B", "Ni", "Ni", "B", "B", "Ni", "Ni", "Ni", "Ni", "Ni", "Ni", "Ni", "Ni", "B", "B", "Ni", "Ni", "Ni", "Ni", "B", "B", "Ni", "Ni", "Ni", "Ni", "Ni", "Ni", "Ni", "Ni", "B", "B", "Ni", "Ni", "Ni", "Ni", "B", "B", "Ni", "Ni", "Ni", "Ni", "Ni", "Ni", "Ni", "Ni", "B", "B", "Ni", "Ni"], "cartesian_positions_angstrom": [[-3.606, 4.18, -14.918], [-3.239, 2.102, -14.858], [-7.072, 3.978, -14.851], [0.322, 2.157, -14.821], [2.556, 6.168, -14.483], [-1.248, 8.046, -14.472], [-2.348, 5.728, -14.428], [1.442, 3.784, -14.345], [-3.786, 7.724, -14.329], [-1.114, 3.471, -14.302], [0.101, 5.81, -14.265], [-5.048, 5.409, -14.187], [-3.274, 9.701, -13.968], [0.634, 7.786, -13.964], [-1.41, 0.913, -13.7], [-5.304, 2.74, -13.65], [-1.286, 4.984, -12.949], [-3.218, 4.003, -12.951], [-5.349, 6.957, -12.755], [0.641, 1.983, -12.713], [-2.322, 8.371, -12.494], [0.329, 9.135, -12.41], [1.697, 6.681, -12.388], [-3.566, 11.003, -12.374], [-4.606, 8.716, -12.268], [-3.52, 6.394, -12.245], [-1.508, 2.762, -12.22], [-0.646, 6.796, -12.186], [-5.349, 4.482, -12.086], [0.49, 4.392, -11.917], [-1.624, 9.998, -11.06], [-1.357, 0.81, -11.042], [-1.826, 4.87, -11.02], [-3.486, 3.288, -10.623], [0.253, 2.383, -10.464], [-4.007, 9.982, -10.396], [0.011, 8.431, -10.29], [-3.84, 5.712, -10.167], [0.025, 5.937, -10.126], [-1.922, 1.876, -9.028], [-2.037, 9.612, -8.905], [-5.755, 5.831, -8.842], [1.966, 5.831, -8.81], [-1.913, 5.714, -8.742], [-5.78, 3.847, -7.523], [-1.958, 7.714, -7.509], [-1.901, 3.758, -7.487], [1.936, 7.75, -7.467], [1.95, 3.884, -7.473], [-0.011, 7.709, -6.138], [-3.847, 3.829, -6.142], [-3.844, 7.696, -6.106], [-7.682, 3.857, -6.119], [0.012, 3.835, -6.123], [0.0, 9.616, -4.76], [-3.846, 5.77, -4.76], [-3.846, 9.616, -4.76], [0.0, 1.923, -4.76], [0.0, 5.77, -4.76], [1.923, 5.77, -3.4], [-1.923, 1.923, -3.4], [-1.923, 5.77, -3.4], [-1.923, 9.616, -3.4], [-5.77, 5.77, -3.4], [1.923, 7.693, -2.04], [-1.923, 3.846, -2.04], [-1.923, 7.693, -2.04], [-5.77, 3.846, -2.04], [-5.77, 7.693, -2.04], [-3.846, 7.693, -0.68], [-7.693, 3.846, -0.68], [0.0, 3.846, -0.68], [0.0, 7.693, -0.68], [-3.846, 3.846, -0.68], [-3.846, 9.616, 0.68], [0.0, 1.923, 0.68], [0.0, 5.77, 0.68], [0.0, 9.616, 0.68], [-3.846, 5.77, 0.68], [-1.923, 5.77, 2.04], [-1.923, 9.616, 2.04], [-5.77, 5.77, 2.04], [1.923, 5.77, 2.04], [-1.923, 1.923, 2.04], [-1.923, 7.693, 3.4], [-5.77, 3.846, 3.4], [-5.77, 7.693, 3.4], [1.923, 7.693, 3.4], [-1.923, 3.846, 3.4], [0.0, 3.846, 4.76], [0.0, 7.693, 4.76], [-3.846, 3.846, 4.76], [-3.846, 7.693, 4.76], [-3.846, 11.539, 4.76], [-0.027, 5.779, 6.082], [0.054, 9.616, 6.123], [-3.864, 5.768, 6.151], [-3.866, 9.614, 6.109], [-0.001, 1.908, 6.167], [-1.899, 9.614, 7.395], [1.86, 5.773, 7.439], [-1.906, 5.84, 7.471], [-5.786, 5.728, 7.556], [-1.903, 1.932, 7.573], [-5.769, 7.706, 8.834], [-1.818, 7.766, 8.819], [-1.829, 3.982, 8.845], [-5.848, 3.748, 8.868], [1.988, 7.444, 9.1], [-2.231, 1.899, 9.819], [-3.782, 8.179, 9.989], [-3.964, 3.588, 10.193], [-3.784, 10.591, 10.278], [-0.019, 8.08, 10.348], [0.166, 3.875, 10.437], [-6.101, 5.968, 10.859], [-2.005, 4.185, 11.084], [1.339, 6.327, 11.171], [-4.188, 6.906, 11.935], [-3.308, 2.263, 12.037], [-0.594, 2.412, 12.159], [-0.487, 5.505, 12.181], [-4.499, 4.539, 12.196], [-7.191, 3.876, 12.262], [2.026, 8.189, 12.43], [-1.672, 10.014, 12.479], [-0.647, 7.809, 12.49], [-4.637, 9.564, 12.66], [1.383, 4.007, 12.713], [-6.176, 5.662, 12.801], [-2.497, 5.858, 12.98], [-2.137, 3.7, 12.99], [-2.898, 8.242, 13.557], [1.058, 6.283, 13.733], [-3.157, 10.169, 14.074], [0.558, 8.178, 14.081], [-4.754, 6.475, 14.175], [-2.039, 2.082, 14.248], [-0.807, 4.505, 14.273], [-5.836, 4.1, 14.309], [0.466, 2.266, 14.425], [-3.375, 4.126, 14.463], [3.078, 7.641, 14.507], [-0.795, 9.547, 14.517], [1.086, 4.133, 14.818], [-1.034, 7.026, 14.875], [-4.803, 8.966, 14.93], [-2.91, 6.067, 14.925], [1.026, 8.102, 15.934], [-2.799, 10.078, 15.967], [-1.025, 1.43, 15.92], [-4.822, 3.324, 15.931], [0.807, 5.585, 16.231], [-3.039, 7.547, 16.254], [-0.434, 3.31, 16.411], [-4.307, 5.242, 16.369], [-1.862, 5.282, 16.434], [-5.702, 7.214, 16.429], [-2.94, 2.875, 16.527], [-6.824, 4.846, 16.527], [-0.647, 6.86, 16.866], [-4.481, 8.778, 16.921], [-0.982, 8.892, 16.973], [2.857, 6.961, 16.967], [-1.339, 1.534, 17.896], [-5.18, 3.47, 17.89], [-1.686, 3.57, 17.952], [-5.528, 5.496, 17.949], [0.621, 7.522, 18.32], [-3.208, 9.446, 18.329], [-0.45, 5.149, 18.398], [-4.301, 7.076, 18.405], [-1.874, 7.113, 18.456], [1.97, 5.194, 18.467], [-3.127, 4.836, 18.544], [0.732, 2.913, 18.555], [-1.34, 9.045, 18.919], [2.5, 7.132, 18.915], [-3.362, 2.309, 18.968], [-7.199, 4.233, 18.953], [-1.341, 3.383, 19.905], [-5.19, 5.305, 19.902], [0.492, 4.326, 19.994], [-3.368, 6.242, 19.994], [-1.54, 0.867, 20.33], [-5.438, 2.79, 20.334], [1.031, 6.253, 20.409], [-2.816, 8.158, 20.427], [-0.393, 8.238, 20.488], [-4.208, 10.149, 20.459], [-1.487, 5.833, 20.601], [-5.308, 7.773, 20.624], [-3.014, 2.126, 20.919], [-6.898, 4.063, 20.923], [-3.352, 4.161, 20.958], [0.499, 2.26, 20.962]]}, "structure_relaxed_in_r2scan": {"lattice_angstrom": [[3.846, 7.693, 0.0], [-7.693, 3.846, 0.0], [3.354, 2.349, 36.811]], "species": ["B", "Ni", "Ni", "B", "Ni", "Ni", "Ni", "Ni", "Ni", "Ni", "Ni", "Ni", "B", "B", "Ni", "Ni", "B", "Ni", "B", "Ni", "Si", "Ni", "Si", "Ni", "Ni", "Ni", "Si", "Ni", "Si", "Ni", "Ni", "Ni", "Ni", "Si", "Si", "Si", "Si", "Si", "Si", "Si", "Si", "Si", "Si", "Si", "Si", "Si", "Si", "Si", "Si", "Si", "Si", "Si", "Si", "Si", "Si", "Si", "Si", "Si", "Si", "Si", "Si", "Si", "Si", "Si", "Si", "Si", "Si", "Si", "Si", "Si", "Si", "Si", "Si", "Si", "Si", "Si", "Si", "Si", "Si", "Si", "Si", "Si", "Si", "Si", "Si", "Si", "Si", "Si", "Si", "Si", "Si", "Si", "Si", "Si", "Si", "Si", "Si", "Si", "Si", "Si", "Si", "Si", "Si", "Si", "Si", "Si", "Si", "Si", "Si", "Ni", "Si", "Si", "Si", "Si", "Si", "Ni", "Ni", "Ni", "Si", "Ni", "Ni", "Si", "Ni", "Ni", "Si", "Si", "Ni", "Si", "Ni", "B", "Ni", "B", "Ni", "Ni", "B", "B", "Ni", "Ni", "Ni", "Ni", "Ni", "Ni", "Ni", "Ni", "B", "Ni", "Ni", "B", "Ni", "Ni", "B", "B", "Ni", "Ni", "Ni", "Ni", "Ni", "Ni", "Ni", "Ni", "B", "B", "Ni", "Ni", "Ni", "Ni", "B", "B", "Ni", "Ni", "Ni", "Ni", "Ni", "Ni", "Ni", "Ni", "B", "B", "Ni", "Ni", "Ni", "Ni", "B", "B", "Ni", "Ni", "Ni", "Ni", "Ni", "Ni", "Ni", "Ni", "B", "B", "Ni", "Ni"], "cartesian_positions_angstrom": [[-3.605, 4.204, -14.922], [-3.231, 2.131, -14.87], [-7.082, 4.014, -14.871], [0.342, 2.181, -14.81], [2.563, 6.21, -14.464], [-1.228, 8.078, -14.443], [-2.336, 5.741, -14.436], [1.46, 3.807, -14.353], [-3.764, 7.739, -14.327], [-1.104, 3.483, -14.295], [0.11, 5.843, -14.252], [-5.057, 5.43, -14.193], [-3.27, 9.708, -13.949], [0.657, 7.804, -13.95], [-1.411, 0.96, -13.711], [-5.314, 2.775, -13.694], [-1.283, 5.012, -12.947], [-3.217, 3.996, -12.978], [-5.365, 6.979, -12.728], [0.646, 1.988, -12.707], [-2.316, 8.361, -12.463], [0.322, 9.145, -12.379], [1.71, 6.716, -12.366], [-3.572, 11.022, -12.395], [-4.607, 8.741, -12.278], [-3.539, 6.385, -12.255], [-1.502, 2.787, -12.213], [-0.615, 6.814, -12.147], [-5.337, 4.487, -12.11], [0.486, 4.394, -11.923], [-1.68, 10.037, -11.057], [-1.365, 0.816, -11.037], [-1.853, 4.877, -11.021], [-3.487, 3.261, -10.674], [0.251, 2.396, -10.467], [-4.044, 10.047, -10.4], [-0.036, 8.453, -10.233], [-3.834, 5.714, -10.164], [0.032, 5.899, -10.113], [-1.946, 1.845, -9.012], [-2.06, 9.592, -8.905], [-5.759, 5.814, -8.847], [1.969, 5.822, -8.8], [-1.904, 5.696, -8.74], [-5.772, 3.833, -7.529], [-1.962, 7.699, -7.507], [-1.904, 3.737, -7.491], [1.934, 7.734, -7.452], [1.948, 3.872, -7.471], [-0.015, 7.705, -6.133], [-3.845, 3.829, -6.141], [-3.846, 7.691, -6.102], [-7.676, 3.85, -6.118], [0.008, 3.834, -6.122], [0.0, 9.616, -4.76], [-3.846, 5.77, -4.76], [-3.846, 9.616, -4.76], [0.0, 1.923, -4.76], [0.0, 5.77, -4.76], [1.923, 5.77, -3.4], [-1.923, 1.923, -3.4], [-1.923, 5.77, -3.4], [-1.923, 9.616, -3.4], [-5.77, 5.77, -3.4], [1.923, 7.693, -2.04], [-1.923, 3.846, -2.04], [-1.923, 7.693, -2.04], [-5.77, 3.846, -2.04], [-5.77, 7.693, -2.04], [-3.846, 7.693, -0.68], [-7.693, 3.846, -0.68], [0.0, 3.846, -0.68], [0.0, 7.693, -0.68], [-3.846, 3.846, -0.68], [-3.846, 9.616, 0.68], [0.0, 1.923, 0.68], [0.0, 5.77, 0.68], [0.0, 9.616, 0.68], [-3.846, 5.77, 0.68], [-1.923, 5.77, 2.04], [-1.923, 9.616, 2.04], [-5.77, 5.77, 2.04], [1.923, 5.77, 2.04], [-1.923, 1.923, 2.04], [-1.923, 7.693, 3.4], [-5.77, 3.846, 3.4], [-5.77, 7.693, 3.4], [1.923, 7.693, 3.4], [-1.923, 3.846, 3.4], [0.0, 3.846, 4.76], [0.0, 7.693, 4.76], [-3.846, 3.846, 4.76], [-3.846, 7.693, 4.76], [-3.846, 11.539, 4.76], [-0.025, 5.779, 6.073], [0.06, 9.61, 6.13], [-3.861, 5.769, 6.146], [-3.874, 9.615, 6.106], [0.001, 1.91, 6.164], [-1.906, 9.611, 7.384], [1.852, 5.79, 7.434], [-1.903, 5.847, 7.456], [-5.783, 5.735, 7.548], [-1.89, 1.93, 7.578], [-5.798, 7.726, 8.816], [-1.814, 7.764, 8.819], [-1.844, 3.98, 8.821], [-5.828, 3.742, 8.852], [1.972, 7.464, 9.085], [-2.176, 1.914, 9.855], [-3.798, 8.182, 9.963], [-3.949, 3.618, 10.19], [-3.782, 10.584, 10.227], [-0.017, 8.127, 10.344], [0.128, 3.815, 10.412], [-6.083, 5.965, 10.891], [-1.998, 4.231, 11.087], [1.389, 6.392, 11.199], [-4.183, 6.934, 11.931], [-3.317, 2.285, 12.043], [-0.577, 2.431, 12.2], [-0.447, 5.502, 12.162], [-4.462, 4.567, 12.225], [-7.213, 3.845, 12.248], [2.018, 8.234, 12.439], [-1.666, 10.032, 12.466], [-0.625, 7.802, 12.492], [-4.646, 9.561, 12.682], [1.385, 4.024, 12.7], [-6.174, 5.657, 12.819], [-2.457, 5.898, 12.979], [-2.156, 3.731, 12.981], [-2.897, 8.255, 13.562], [1.067, 6.29, 13.746], [-3.146, 10.177, 14.069], [0.562, 8.19, 14.079], [-4.74, 6.509, 14.18], [-2.033, 2.103, 14.244], [-0.79, 4.518, 14.271], [-5.82, 4.106, 14.29], [0.487, 2.287, 14.441], [-3.351, 4.166, 14.483], [3.088, 7.653, 14.498], [-0.79, 9.57, 14.501], [1.115, 4.154, 14.809], [-1.018, 7.028, 14.888], [-4.786, 8.982, 14.953], [-2.892, 6.094, 14.924], [1.033, 8.107, 15.93], [-2.777, 10.093, 15.96], [-1.025, 1.444, 15.91], [-4.819, 3.344, 15.92], [0.814, 5.601, 16.241], [-3.029, 7.567, 16.264], [-0.438, 3.312, 16.411], [-4.311, 5.252, 16.372], [-1.869, 5.294, 16.441], [-5.707, 7.223, 16.438], [-2.944, 2.874, 16.525], [-6.825, 4.846, 16.517], [-0.645, 6.86, 16.872], [-4.478, 8.776, 16.932], [-0.975, 8.889, 16.97], [2.866, 6.957, 16.958], [-1.345, 1.518, 17.882], [-5.175, 3.467, 17.881], [-1.685, 3.555, 17.952], [-5.531, 5.489, 17.945], [0.626, 7.522, 18.324], [-3.2, 9.451, 18.329], [-0.448, 5.13, 18.385], [-4.297, 7.063, 18.393], [-1.862, 7.109, 18.461], [1.979, 5.195, 18.464], [-3.137, 4.812, 18.531], [0.716, 2.888, 18.546], [-1.333, 9.039, 18.91], [2.507, 7.127, 18.901], [-3.362, 2.303, 18.975], [-7.197, 4.223, 18.953], [-1.347, 3.364, 19.899], [-5.191, 5.29, 19.895], [0.481, 4.312, 19.974], [-3.376, 6.228, 19.969], [-1.536, 0.844, 20.331], [-5.45, 2.775, 20.334], [1.011, 6.233, 20.392], [-2.833, 8.141, 20.411], [-0.412, 8.219, 20.476], [-4.228, 10.128, 20.45], [-1.51, 5.787, 20.568], [-5.332, 7.744, 20.594], [-3.015, 2.088, 20.917], [-6.916, 4.033, 20.916], [-3.362, 4.119, 20.953], [0.488, 2.222, 20.95]]}}, {"contact_face": "(010)", "contact_strains_percent": [4.1, -4.4], "area_angstrom2": 88.8, "formula": "B32Ni107Si107", "electron_barrier_eV": 0.51, "hole_barrier_eV": 0.61, "interface_energy_J_per_m2": 0.12, "depth_of_the_deepest_atom_whose_bonding_differs_from_the_bulks_angstrom": 4.1, "k_mesh": [4, 4, 1], "largest_force_eV_per_angstrom": 0.042, "relaxation_settled": true, "thickest_mixed_layer_angstrom": 2.0, "contact_atoms": 139, "contact_atoms_over_3.6_angstrom_from_the_semiconductors": 80, "structure_from_the_learned_potential": {"lattice_angstrom": [[3.846, 7.693, 0.0], [-7.693, 7.693, 0.0], [2.903, -1.047, 37.532]], "species": ["Ni", "Ni", "Ni", "Ni", "B", "B", "B", "B", "B", "B", "Ni", "B", "Ni", "B", "Ni", "Ni", "Ni", "Ni", "Ni", "Ni", "Ni", "Ni", "Ni", "Ni", "Ni", "Ni", "Ni", "Ni", "Si", "Si", "Si", "Si", "Ni", "Si", "Ni", "Ni", "Si", "Si", "Si", "Ni", "Si", "Si", "Si", "Ni", "Ni", "Si", "Si", "Si", "Si", "Si", "Si", "Si", "Si", "Si", "Si", "Si", "Si", "Si", "Si", "Si", "Si", "Si", "Si", "Si", "Si", "Si", "Si", "Si", "Si", "Si", "Si", "Si", "Si", "Si", "Si", "Si", "Si", "Si", "Si", "Si", "Si", "Si", "Si", "Si", "Si", "Si", "Si", "Si", "Si", "Si", "Si", "Si", "Si", "Si", "Si", "Si", "Si", "Si", "Si", "Si", "Si", "Si", "Si", "Si", "Si", "Si", "Si", "Si", "Si", "Si", "Si", "Si", "Si", "Si", "Si", "Si", "Si", "Si", "Si", "Si", "Si", "Si", "Si", "Si", "Si", "Si", "Si", "Si", "Si", "Si", "Si", "Si", "Ni", "Ni", "Si", "Si", "Ni", "Si", "Si", "Ni", "Si", "Si", "Ni", "Si", "Si", "Si", "Ni", "Ni", "Ni", "Ni", "Ni", "Ni", "Ni", "Ni", "B", "Ni", "Ni", "Ni", "Ni", "Ni", "B", "B", "Ni", "Ni", "B", "Ni", "B", "B", "B", "B", "Ni", "Ni", "Ni", "Ni", "Ni", "Ni", "Ni", "Ni", "Ni", "Ni", "Ni", "Ni", "Ni", "Ni", "Ni", "Ni", "Ni", "Ni", "Ni", "Ni", "Ni", "Ni", "Ni", "Ni", "B", "B", "B", "B", "B", "B", "B", "B", "Ni", "Ni", "Ni", "Ni", "Ni", "Ni", "Ni", "Ni", "Ni", "Ni", "Ni", "Ni", "Ni", "Ni", "Ni", "Ni", "Ni", "Ni", "Ni", "Ni", "Ni", "Ni", "Ni", "Ni", "B", "B", "B", "B", "B", "B", "B", "B", "Ni", "Ni", "Ni", "Ni", "Ni", "Ni", "Ni", "Ni", "Ni", "Ni", "Ni", "Ni"], "cartesian_positions_angstrom": [[2.86, 8.619, -15.001], [0.992, 4.724, -14.899], [-3.821, 6.685, -14.861], [-1.912, 10.564, -14.86], [0.555, 1.487, -13.876], [-0.583, 4.928, -13.815], [-0.353, 11.158, -13.804], [-2.327, 7.334, -13.786], [1.271, 8.721, -13.787], [-5.412, 6.949, -13.777], [-3.656, 14.509, -13.803], [2.446, 5.395, -13.734], [-0.769, 8.725, -13.714], [-3.433, 10.831, -13.681], [-5.479, 10.662, -13.683], [-0.678, 2.987, -13.653], [-2.672, 4.822, -13.618], [-3.602, 8.88, -13.54], [1.117, 6.795, -13.526], [-1.687, 12.692, -13.497], [2.867, 8.497, -12.582], [-1.14, 6.315, -12.474], [-5.97, 8.503, -12.429], [0.962, 10.238, -12.394], [-1.765, 10.549, -12.324], [-4.032, 12.304, -12.307], [-3.911, 6.711, -12.296], [0.921, 4.59, -12.242], [-2.629, 14.119, -11.903], [-2.181, 8.309, -11.756], [-1.261, 4.126, -11.774], [-3.988, 4.48, -11.678], [0.111, 8.048, -11.497], [-5.479, 10.451, -11.406], [2.199, 6.491, -11.138], [0.035, 2.42, -10.76], [-3.205, 10.873, -10.632], [1.964, 8.772, -10.605], [0.029, 6.021, -10.476], [-3.993, 8.755, -10.416], [-0.453, 9.938, -10.389], [-3.852, 6.36, -10.03], [-3.732, 13.15, -10.002], [-6.071, 7.496, -9.95], [-2.367, 3.4, -9.929], [-1.827, 5.799, -8.952], [-6.261, 9.643, -8.956], [1.897, 5.824, -8.893], [-2.197, 9.54, -8.849], [-5.625, 5.666, -8.63], [-1.037, 1.956, -8.618], [-1.96, 3.888, -7.562], [-5.817, 11.537, -7.574], [-5.809, 7.714, -7.488], [2.026, 7.7, -7.472], [-1.876, 7.655, -7.475], [-1.96, 11.399, -7.391], [3.873, 7.674, -6.066], [-0.02, 3.867, -6.155], [0.058, 7.722, -6.14], [0.002, 11.513, -6.119], [-3.834, 7.703, -6.154], [-3.917, 11.54, -6.128], [0.0, 1.923, -4.76], [0.0, 5.77, -4.76], [0.0, 9.616, -4.76], [-3.846, 5.77, -4.76], [-3.846, 9.616, -4.76], [-3.846, 13.462, -4.76], [-1.923, 13.462, -3.4], [-5.77, 9.616, -3.4], [1.923, 5.77, -3.4], [1.923, 9.616, -3.4], [-1.923, 5.77, -3.4], [-1.923, 9.616, -3.4], [-5.77, 7.693, -2.04], [-5.77, 11.539, -2.04], [1.923, 7.693, -2.04], [-1.923, 3.846, -2.04], [-1.923, 7.693, -2.04], [-1.923, 11.539, -2.04], [0.0, 11.539, -0.68], [-3.846, 7.693, -0.68], [-3.846, 11.539, -0.68], [3.846, 7.693, -0.68], [0.0, 3.846, -0.68], [0.0, 7.693, -0.68], [-3.846, 5.77, 0.68], [-3.846, 9.616, 0.68], [-3.846, 13.462, 0.68], [0.0, 1.923, 0.68], [0.0, 5.77, 0.68], [0.0, 9.616, 0.68], [1.923, 9.616, 2.04], [-1.923, 5.77, 2.04], [-1.923, 9.616, 2.04], [-1.923, 13.462, 2.04], [-5.77, 9.616, 2.04], [1.923, 5.77, 2.04], [-1.923, 3.846, 3.4], [-1.923, 7.693, 3.4], [-1.923, 11.539, 3.4], [-5.77, 7.693, 3.4], [-5.77, 11.539, 3.4], [1.923, 7.693, 3.4], [3.846, 7.693, 4.76], [0.0, 3.846, 4.76], [0.0, 7.693, 4.76], [0.0, 11.539, 4.76], [-3.846, 7.693, 4.76], [-3.846, 11.539, 4.76], [-0.078, 1.905, 6.067], [-0.014, 5.785, 6.14], [0.028, 9.614, 6.103], [-3.829, 5.768, 6.16], [-3.807, 9.622, 6.117], [-3.855, 13.462, 6.163], [-5.836, 9.612, 7.315], [-1.835, 9.613, 7.491], [1.903, 9.546, 7.515], [-1.905, 13.428, 7.534], [1.888, 5.785, 7.529], [-1.906, 5.811, 7.567], [-1.674, 3.797, 8.78], [1.792, 3.753, 8.745], [-5.759, 7.786, 8.764], [-1.902, 11.484, 8.925], [1.777, 7.669, 8.96], [-1.916, 7.775, 8.966], [-3.998, 10.894, 9.934], [-3.902, 8.41, 10.102], [3.795, 7.655, 10.164], [-0.369, 10.126, 10.33], [-6.213, 9.531, 10.407], [0.104, 3.772, 10.467], [-0.105, 7.652, 10.516], [-4.712, 4.904, 10.649], [-3.114, 13.241, 10.844], [-2.597, 4.053, 10.855], [-0.544, 5.546, 11.711], [-1.905, 10.899, 11.776], [-4.236, 6.818, 11.836], [-4.054, 11.584, 12.007], [1.009, 9.504, 12.042], [-0.001, 1.43, 12.08], [1.782, 5.323, 12.14], [-3.977, 9.073, 12.438], [-4.151, 14.603, 12.587], [-1.224, 8.921, 12.553], [-1.226, 3.34, 12.598], [1.403, 3.134, 12.613], [0.776, 7.301, 12.66], [-3.131, 5.115, 12.73], [-2.02, 13.076, 12.812], [-4.605, 10.568, 13.803], [2.348, 8.804, 13.88], [-6.286, 8.705, 13.848], [-1.468, 6.862, 13.862], [-2.521, 10.716, 13.927], [0.402, 10.65, 13.962], [-1.571, 4.933, 13.977], [-2.791, 8.339, 13.956], [0.439, 4.973, 14.025], [-4.366, 6.937, 14.033], [0.234, 8.704, 14.038], [-4.434, 12.587, 14.076], [-6.454, 6.794, 14.098], [2.007, 6.426, 14.084], [0.073, 2.515, 14.109], [-0.87, 12.129, 14.159], [-6.048, 10.852, 15.149], [-1.322, 8.971, 15.164], [-3.171, 5.102, 15.19], [-4.186, 14.753, 15.205], [0.663, 7.24, 15.224], [-1.287, 3.399, 15.183], [-2.244, 12.988, 15.263], [-4.136, 9.182, 15.133], [-2.887, 7.34, 16.003], [-0.981, 11.167, 16.038], [1.901, 5.395, 16.059], [-0.016, 1.579, 16.006], [-0.924, 5.622, 16.023], [0.979, 9.449, 16.035], [-3.807, 11.349, 16.074], [-5.75, 7.557, 16.02], [-2.634, 9.582, 17.259], [-4.544, 5.766, 17.255], [2.17, 7.684, 17.272], [0.247, 3.823, 17.241], [-0.742, 7.736, 17.258], [-2.656, 3.884, 17.263], [-3.636, 13.5, 17.276], [-5.526, 9.651, 17.245], [-2.506, 5.823, 17.248], [-0.587, 9.664, 17.286], [-5.4, 11.583, 17.289], [-7.333, 7.744, 17.258], [0.597, 6.281, 17.28], [-1.327, 2.422, 17.251], [-2.282, 12.055, 17.287], [-4.203, 8.173, 17.253], [-0.924, 5.613, 18.488], [1.004, 9.472, 18.505], [-3.806, 11.381, 18.51], [-5.742, 7.538, 18.479], [-2.892, 7.316, 18.502], [-0.975, 11.175, 18.516], [1.896, 5.404, 18.52], [-0.021, 1.555, 18.492], [0.68, 7.257, 19.315], [-1.236, 3.404, 19.317], [-2.203, 13.024, 19.313], [-4.12, 9.161, 19.298], [-1.291, 8.96, 19.324], [-3.216, 5.108, 19.326], [-4.191, 14.731, 19.337], [-6.112, 10.884, 19.31], [-1.463, 6.842, 20.552], [0.439, 10.706, 20.571], [-4.387, 12.605, 20.553], [-6.294, 8.781, 20.51], [0.408, 4.968, 20.566], [2.343, 8.828, 20.572], [-2.46, 10.753, 20.559], [-4.39, 6.885, 20.549], [0.308, 8.776, 20.542], [-1.623, 4.908, 20.547], [-6.443, 6.843, 20.548], [-4.51, 10.672, 20.523], [-2.803, 8.298, 20.54], [-0.897, 12.178, 20.578], [1.967, 6.38, 20.566], [0.061, 2.544, 20.567], [-1.257, 8.992, 21.785], [-3.172, 5.116, 21.796], [-4.191, 14.698, 21.803], [-6.074, 10.867, 21.781], [0.669, 7.282, 21.808], [-1.232, 3.415, 21.826], [-2.257, 13.017, 21.796], [-4.111, 9.17, 21.773], [-2.813, 7.373, 22.57], [-0.97, 11.219, 22.63], [1.881, 5.401, 22.583], [0.018, 1.55, 22.591]]}, "structure_relaxed_in_r2scan": {"lattice_angstrom": [[3.846, 7.693, 0.0], [-7.693, 7.693, 0.0], [2.91, -1.045, 37.539]], "species": ["Ni", "Ni", "Ni", "Ni", "B", "B", "B", "B", "B", "B", "Ni", "B", "Ni", "B", "Ni", "Ni", "Ni", "Ni", "Ni", "Ni", "Ni", "Ni", "Ni", "Ni", "Ni", "Ni", "Ni", "Ni", "Si", "Si", "Si", "Si", "Ni", "Si", "Ni", "Ni", "Si", "Si", "Si", "Ni", "Si", "Si", "Si", "Ni", "Ni", "Si", "Si", "Si", "Si", "Si", "Si", "Si", "Si", "Si", "Si", "Si", "Si", "Si", "Si", "Si", "Si", "Si", "Si", "Si", "Si", "Si", "Si", "Si", "Si", "Si", "Si", "Si", "Si", "Si", "Si", "Si", "Si", "Si", "Si", "Si", "Si", "Si", "Si", "Si", "Si", "Si", "Si", "Si", "Si", "Si", "Si", "Si", "Si", "Si", "Si", "Si", "Si", "Si", "Si", "Si", "Si", "Si", "Si", "Si", "Si", "Si", "Si", "Si", "Si", "Si", "Si", "Si", "Si", "Si", "Si", "Si", "Si", "Si", "Si", "Si", "Si", "Si", "Si", "Si", "Si", "Si", "Si", "Si", "Si", "Si", "Si", "Si", "Ni", "Ni", "Si", "Si", "Ni", "Si", "Si", "Ni", "Si", "Si", "Ni", "Si", "Si", "Si", "Ni", "Ni", "Ni", "Ni", "Ni", "Ni", "Ni", "Ni", "B", "Ni", "Ni", "Ni", "Ni", "Ni", "B", "B", "Ni", "Ni", "B", "Ni", "B", "B", "B", "B", "Ni", "Ni", "Ni", "Ni", "Ni", "Ni", "Ni", "Ni", "Ni", "Ni", "Ni", "Ni", "Ni", "Ni", "Ni", "Ni", "Ni", "Ni", "Ni", "Ni", "Ni", "Ni", "Ni", "Ni", "B", "B", "B", "B", "B", "B", "B", "B", "Ni", "Ni", "Ni", "Ni", "Ni", "Ni", "Ni", "Ni", "Ni", "Ni", "Ni", "Ni", "Ni", "Ni", "Ni", "Ni", "Ni", "Ni", "Ni", "Ni", "Ni", "Ni", "Ni", "Ni", "B", "B", "B", "B", "B", "B", "B", "B", "Ni", "Ni", "Ni", "Ni", "Ni", "Ni", "Ni", "Ni", "Ni", "Ni", "Ni", "Ni"], "cartesian_positions_angstrom": [[2.83, 8.615, -14.99], [0.974, 4.722, -14.92], [-3.842, 6.684, -14.866], [-1.935, 10.569, -14.869], [0.531, 1.498, -13.86], [-0.573, 4.936, -13.789], [-0.374, 11.173, -13.804], [-2.354, 7.314, -13.759], [1.233, 8.713, -13.754], [-5.438, 6.956, -13.763], [-3.683, 14.519, -13.82], [2.428, 5.367, -13.724], [-0.803, 8.739, -13.734], [-3.461, 10.829, -13.673], [-5.521, 10.666, -13.664], [-0.719, 2.994, -13.667], [-2.686, 4.85, -13.622], [-3.627, 8.875, -13.553], [1.095, 6.775, -13.559], [-1.719, 12.704, -13.499], [2.853, 8.512, -12.566], [-1.134, 6.316, -12.449], [-6.003, 8.503, -12.408], [0.943, 10.27, -12.382], [-1.771, 10.564, -12.311], [-4.044, 12.284, -12.287], [-3.956, 6.736, -12.274], [0.911, 4.608, -12.221], [-2.718, 14.136, -11.904], [-2.174, 8.319, -11.792], [-1.27, 4.134, -11.763], [-4.0, 4.498, -11.684], [0.135, 8.069, -11.55], [-5.462, 10.44, -11.397], [2.226, 6.512, -11.148], [0.05, 2.424, -10.801], [-3.206, 10.846, -10.603], [1.944, 8.8, -10.585], [0.074, 6.061, -10.462], [-3.986, 8.721, -10.437], [-0.435, 9.937, -10.391], [-3.842, 6.336, -10.017], [-3.723, 13.119, -9.977], [-6.056, 7.46, -9.934], [-2.358, 3.43, -9.902], [-1.798, 5.779, -8.986], [-6.286, 9.63, -8.965], [1.921, 5.82, -8.883], [-2.16, 9.525, -8.847], [-5.598, 5.662, -8.594], [-1.02, 1.946, -8.618], [-1.945, 3.874, -7.547], [-5.816, 11.519, -7.575], [-5.805, 7.702, -7.472], [2.021, 7.702, -7.464], [-1.874, 7.621, -7.476], [-1.954, 11.387, -7.379], [3.871, 7.673, -6.065], [-0.015, 3.866, -6.152], [0.051, 7.722, -6.133], [0.01, 11.514, -6.113], [-3.832, 7.699, -6.154], [-3.916, 11.537, -6.127], [0.0, 1.923, -4.76], [0.0, 5.77, -4.76], [0.0, 9.616, -4.76], [-3.846, 5.77, -4.76], [-3.846, 9.616, -4.76], [-3.846, 13.462, -4.76], [-1.923, 13.462, -3.4], [-5.77, 9.616, -3.4], [1.923, 5.77, -3.4], [1.923, 9.616, -3.4], [-1.923, 5.77, -3.4], [-1.923, 9.616, -3.4], [-5.77, 7.693, -2.04], [-5.77, 11.539, -2.04], [1.923, 7.693, -2.04], [-1.923, 3.846, -2.04], [-1.923, 7.693, -2.04], [-1.923, 11.539, -2.04], [0.0, 11.539, -0.68], [-3.846, 7.693, -0.68], [-3.846, 11.539, -0.68], [3.846, 7.693, -0.68], [0.0, 3.846, -0.68], [0.0, 7.693, -0.68], [-3.846, 5.77, 0.68], [-3.846, 9.616, 0.68], [-3.846, 13.462, 0.68], [0.0, 1.923, 0.68], [0.0, 5.77, 0.68], [0.0, 9.616, 0.68], [1.923, 9.616, 2.04], [-1.923, 5.77, 2.04], [-1.923, 9.616, 2.04], [-1.923, 13.462, 2.04], [-5.77, 9.616, 2.04], [1.923, 5.77, 2.04], [-1.923, 3.846, 3.4], [-1.923, 7.693, 3.4], [-1.923, 11.539, 3.4], [-5.77, 7.693, 3.4], [-5.77, 11.539, 3.4], [1.923, 7.693, 3.4], [3.846, 7.693, 4.76], [0.0, 3.846, 4.76], [0.0, 7.693, 4.76], [0.0, 11.539, 4.76], [-3.846, 7.693, 4.76], [-3.846, 11.539, 4.76], [-0.075, 1.904, 6.063], [-0.01, 5.785, 6.132], [0.019, 9.615, 6.103], [-3.825, 5.769, 6.141], [-3.808, 9.626, 6.128], [-3.857, 13.464, 6.149], [-5.847, 9.614, 7.332], [-1.841, 9.633, 7.502], [1.902, 9.536, 7.501], [-1.906, 13.444, 7.492], [1.889, 5.788, 7.523], [-1.903, 5.823, 7.55], [-1.662, 3.8, 8.747], [1.77, 3.766, 8.76], [-5.767, 7.764, 8.745], [-1.923, 11.534, 8.928], [1.779, 7.668, 8.967], [-1.915, 7.779, 8.968], [-4.001, 10.892, 9.943], [-3.921, 8.389, 10.091], [3.804, 7.619, 10.163], [-0.39, 10.138, 10.326], [-6.238, 9.496, 10.381], [0.103, 3.764, 10.505], [-0.098, 7.64, 10.52], [-4.679, 4.927, 10.66], [-3.104, 13.2, 10.81], [-2.575, 4.016, 10.838], [-0.544, 5.557, 11.725], [-1.892, 10.906, 11.787], [-4.251, 6.842, 11.852], [-4.035, 11.575, 12.025], [1.005, 9.515, 12.035], [0.013, 1.427, 12.084], [1.784, 5.318, 12.166], [-3.98, 9.08, 12.466], [-4.148, 14.601, 12.548], [-1.211, 8.913, 12.555], [-1.193, 3.345, 12.585], [1.427, 3.125, 12.616], [0.784, 7.317, 12.646], [-3.121, 5.12, 12.7], [-2.008, 13.077, 12.793], [-4.577, 10.583, 13.832], [2.362, 8.803, 13.876], [-6.274, 8.706, 13.862], [-1.456, 6.863, 13.873], [-2.485, 10.702, 13.934], [0.435, 10.666, 13.961], [-1.565, 4.933, 13.962], [-2.784, 8.345, 13.953], [0.451, 4.964, 14.038], [-4.352, 6.934, 14.037], [0.243, 8.721, 14.033], [-4.417, 12.614, 14.072], [-6.454, 6.791, 14.074], [2.018, 6.449, 14.072], [0.093, 2.529, 14.106], [-0.869, 12.122, 14.145], [-6.041, 10.859, 15.168], [-1.31, 8.956, 15.178], [-3.17, 5.103, 15.186], [-4.173, 14.76, 15.208], [0.665, 7.244, 15.217], [-1.268, 3.411, 15.182], [-2.225, 12.995, 15.261], [-4.122, 9.177, 15.153], [-2.892, 7.333, 16.017], [-0.989, 11.162, 16.036], [1.894, 5.405, 16.061], [-0.016, 1.582, 16.012], [-0.938, 5.638, 16.03], [0.979, 9.453, 16.032], [-3.815, 11.36, 16.068], [-5.746, 7.554, 16.028], [-2.647, 9.594, 17.255], [-4.562, 5.772, 17.26], [2.155, 7.694, 17.268], [0.23, 3.841, 17.241], [-0.753, 7.737, 17.268], [-2.676, 3.876, 17.259], [-3.648, 13.503, 17.276], [-5.554, 9.647, 17.245], [-2.515, 5.818, 17.264], [-0.584, 9.668, 17.284], [-5.401, 11.584, 17.281], [-7.331, 7.749, 17.258], [0.588, 6.282, 17.28], [-1.331, 2.423, 17.249], [-2.289, 12.049, 17.281], [-4.208, 8.179, 17.262], [-0.926, 5.625, 18.5], [1.006, 9.476, 18.51], [-3.809, 11.392, 18.511], [-5.746, 7.549, 18.49], [-2.907, 7.314, 18.512], [-0.993, 11.168, 18.518], [1.88, 5.397, 18.52], [-0.044, 1.548, 18.501], [0.694, 7.268, 19.319], [-1.228, 3.419, 19.319], [-2.188, 13.036, 19.316], [-4.107, 9.177, 19.301], [-1.286, 8.958, 19.328], [-3.215, 5.104, 19.327], [-4.194, 14.727, 19.334], [-6.112, 10.879, 19.312], [-1.448, 6.852, 20.565], [0.455, 10.707, 20.573], [-4.376, 12.609, 20.553], [-6.284, 8.783, 20.524], [0.42, 4.965, 20.575], [2.353, 8.821, 20.587], [-2.45, 10.745, 20.564], [-4.382, 6.883, 20.558], [0.301, 8.772, 20.558], [-1.625, 4.915, 20.556], [-6.451, 6.842, 20.554], [-4.516, 10.673, 20.537], [-2.802, 8.305, 20.544], [-0.892, 12.178, 20.58], [1.97, 6.377, 20.564], [0.063, 2.544, 20.563], [-1.265, 8.986, 21.8], [-3.174, 5.108, 21.802], [-4.202, 14.687, 21.805], [-6.09, 10.865, 21.786], [0.681, 7.274, 21.81], [-1.222, 3.412, 21.823], [-2.251, 13.019, 21.793], [-4.114, 9.167, 21.775], [-2.84, 7.369, 22.577], [-0.988, 11.211, 22.631], [1.87, 5.394, 22.599], [-0.003, 1.538, 22.608]]}}], "notes_on_the_results": {"notes": ["in all of its cells the two crystals have mixed, so the interface isn't abrupt: the barrier there is that of the mixed layer found, and not of the contact's own crystal and face, and the interface energy includes the heat of that reaction, as far as this thin cell and short search let it go", "the search could add or remove atoms at the chemical potentials given, as if from a reservoir, and the interface energy includes what that gained; had the two crystals been their only source, with pure elements left over, the same cells would give 0.25 J/m², or less if those elements reacted in turn"]}, "run_times": ["structure search with the learned potential PET-MAD, 5 runs (196 to 265 atoms): 1,035 to 2,398 s each on 16 vCPUs (AMD EPYC, Intel Xeon).", "r²SCAN relaxation in our DFT code, 2 runs (196 to 246 atoms): 215 to 339 s each on 16 vCPUs (Intel Xeon).", "r²SCAN single point in our DFT code (196 atoms): 2,295 s on 16 vCPUs (AMD EPYC).", "r²SCAN single point in our DFT code (246 atoms): 265 s on 60 vCPUs (Intel Xeon)."]}